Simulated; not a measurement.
{"formula": "SrMnSn2Br8", "space_group": "P2/m", "property": "magnetic ground state among collinear orders", "method": {"name": "r²SCAN+U+rVV10 (U = 1.7 eV on Mn)", "program": "dft", "known_error": "On oxides and halides with a U in our tests, it told rightly whether a magnet has a net moment or is an antiferromagnet in 158 of 184, missed measured ordered moments by 0.3 μB on average, and gave an order to 10 of 11 that really have none. Its competing phases and elements may have used any of our builds. Put on one zero, their energies agreed within 0.13 meV per atom in nine of ten, but about one magnetic run in fifty ended in another state."}, "notes": ["The moments are spins alone, and a site's is that within a sphere whose radius is about 0.4 of its atom's shortest bond.", "The values with spin–orbit coupling rest on a further run, with no atom moved and the spins started along c. All the others leave it out.", "In our tests on five chlorides and bromides, the gap in r²SCAN with a U was up to 1.5 eV too narrow."], "caution": "Some of these results are doubtful; see the notes after them.", "values": {"magnetic_order": "antiferromagnetic", "kind_of_order_is_decided_in_this_method": true, "net_moment_μB_per_formula_unit": 0.0, "site_moments_μB": {"Mn": [4.56, -4.56]}, "with_spin_orbit": {"sizes_of_spin_moments_μB": {"Mn": 4.56}}, "without_it_on_the_same_k_points": {"sizes_of_spin_moments_μB": {"Mn": 4.56}}, "list_of_orders": [{"order": "the ground state's order (spins opposed in all of the Mn–Mn pairs at 6.57 Å, none at 6.95 Å and all at 8.63 Å)", "energy_meV_per_magnetic_atom": -1.3}, {"order": "spins opposed in all of the Mn–Mn pairs at 6.57 Å, none at 6.95 Å and none at 8.63 Å", "energy_meV_per_magnetic_atom": -1.3}, {"order": "spins opposed in none of the Mn–Mn pairs at 6.57 Å, all at 6.95 Å and all at 8.63 Å", "energy_meV_per_magnetic_atom": -1.2}, {"order": "spins opposed in none of the Mn–Mn pairs at 6.57 Å, all at 6.95 Å and none at 8.63 Å", "energy_meV_per_magnetic_atom": -1.1}, {"order": "parallel spins", "energy_meV_per_magnetic_atom": 0}]}, "structure": {"cell": {"a": 6.574, "b": 8.635, "c": 6.948, "beta": 90.51}, "sites": [["Sr", "1a", 0, 0, 0], ["Mn", "1b", 0, 0.5, 0], ["Sn", "2l", 0.5, 0.2633, 0.5], ["Br", "2m", 0.2541, 0, 0.6411], ["Br", "2n", 0.2273, 0.5, 0.6721], ["Br", "4o", 0.242, 0.2762, 0.1455]], "relaxed_in": "r²SCAN+U+rVV10 (U = 1.7 eV on Mn)", "starting_structure": "a calculated one from the Alexandria database"}, "ground_state": {"method": "r²SCAN+U+rVV10", "program": "dft", "energy_above_hull_meV_per_atom": 65}, "notes_on_the_results": {"notes": ["By their coarse meshes of k-points, the list's energies can be several meV off.", "Spins are opposed in all of the Mn–Mn pairs at 6.57 Å and in none at 6.95 Å. The spins form alternating (110) layers, 5.2 Å apart. With its spins parallel, the net moment is 5.00 μB per formula unit, which counts the spin outside the spheres too.", "This is the lowest state found from eight collinear starts. The list's distances and energies, per Mn, are from rougher runs with fewer k-points, on the structure relaxed from parallel spins. With the full k-points, and relaxed only where that promised a gain, this state lies 1.3 meV per Mn below parallel spins. Relaxing this order promised next to no gain, so its structure is the one to which the parallel start relaxed. The list leaves out further states, from −0.9 up."]}}